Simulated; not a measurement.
{"formula": "Ca2MgSi2", "space_group": "P4/mbm", "property": "optical response and colour of a metal", "method": {"name": "r²SCAN", "program": "dft", "known_error": "In our tests on 21 metals, its reflectance near 633 nm missed the measured one by 4 percentage points in the median, but by 19 to 28 in copper, TiN and AuAl₂, and in an earlier test by 38 in VN."}, "notes": ["The spectrum is that of independent particles, without local fields or spin–orbit coupling. The free electrons' damping isn't calculated, but taken as 0.1 eV. The transitions between bands are smeared by 0.1 eV, and their lifetimes, which would smooth peaks and dips, are left out.", "A reflectance is a flat surface's at normal incidence, and the colour is that of its mirror reflection in daylight. They and ε are means over polarisations. The film is free-standing and has that mean ε, and the sunlight is AM1.5G. The sphere is far smaller than the wavelength, and a value for a range is a mean over photon energy. The dip is the lowest clear local minimum from 390 to 750 nm, and its place is only rough.", "These are the figures of the magnetic order that is given, and can change much with that order. The plasma energy and colour can be far off if the moments are false.", "The lowest plasmon is taken as the first energy at which ε₁ rises through zero with an ε₂ under 2, or under 5 if that zero is sharp. The strongest peak of energy loss can lie far higher. Over 8 eV ε₁ often grazes zero, so the plasmon can be many eV wide, and another zero could have counted. Its energy hasn't been tested against measurement."], "caution": "The crystal's structure or ground state is in some doubt; see the notes after the results.", "structure": {"cell": {"a": 7.238, "c": 4.483}, "sites": [["Ca", "4g", 0.1745, 0.6745, 0], ["Mg", "2b", 0, 0, 0.5], ["Si", "4h", 0.3835, 0.8835, 0.5]], "relaxed_in": "r²SCAN", "starting_structure": "a calculated one from the Alexandria database"}, "values": {"unscreened_plasma_energy_of_free_electrons_eV": 3.2, "least_unscreened_plasma_energy_over_polarisations_eV": 2.99, "polarisation_of_plasmon_and_onset": "along c", "lowest_plasmon_eV": 13.47, "interband_onset_eV": null, "reflectance_percent": {"450 nm": 45, "550 nm": 35, "633 nm": 35, "650 nm": 37}, "permittivity_at_633_nm": {"ε1": 3.3, "ε2": 8.7}, "dip_in_reflectance": {"wavelength_nm": 580, "reflectance_percent": 33}, "interband_ε2": {"0.5 eV": 16, "0.75 eV": 15, "1 eV": 10, "1.25 eV": 11, "1.5 eV": 17, "2 eV": 8.3, "3 eV": 14, "5 eV": 5.4}, "colour_CIELAB": {"L*": 66, "a*": 3, "b*": -11, "C*": 11}, "sunlight_absorbed_by_an_opaque_piece_percent": 56, "daylight_through_a_10_nm_film_percent": 41, "width_of_hyperbolic_range_eV": 0.0, "absorption_of_a_small_sphere_in_water_um2_per_um3": {"400 to 700 nm": 13, "700 to 1350 nm": 8.7}, "mean_interband_ε2_from_800_to_2500_nm": 13}, "ground_state": {"method": "r²SCAN", "program": "dft", "energy_above_hull_meV_per_atom": 87, "magnetic_order": "ferromagnetic"}, "notes_on_the_results": {"notes": ["The free electrons' plasma energy is 3.20 eV (3.0 across c and 3.6 along c). The plasmon is given for light polarised along c, where the crystal conducts best. That polarisation's ε₁ first rises through zero at 1.24 eV, but with an ε₂ of 5.0 that is too damped to count as a plasmon. With such a loss a zero counts only if its width is under a fifth of its energy, and this one's width is 0.62 eV. The lowest zero that is sharp, or has little loss, is the plasmon at 13.47 eV.", "Up to 8 eV, the mean ε₂ of the transitions between bands has local peaks of 18 at 1.6 eV and 15 at 2.8 eV. For light polarised along c, the ε₂ of the transitions between bands is already over 1 at 0.3 eV, the lowest energy that is looked at, so no onset is given. A clear window, in which it stays under 1 just above the plasmon, is looked for only where the plasmon lies under 5 eV.", "At 633 nm, by axis, ε is 1.9 + 10i across c and 6.1 + 5.6i along c. Depending on the polarisation, it reflects 40% across c and 27% along c, a contrast of 13 points.", "Between 0.5 and 5 eV, a small sphere of it in water absorbs with its most prominent peak at 1.92 eV, where its cross-section for each volume is 14 μm² per μm³ and ε is 1.2 + 11i for the polarisation that absorbs most. By 5 eV that cross-section has risen further, to 103. The sphere's plasmon needs ε₁ near −3.5 and a small ε₂.", "From 2.90 eV to 4.33 eV, ε₁ is negative for one polarisation and positive for another, and that is the widest of several such stretches. But to count as hyperbolic it has to be larger in size than ε₂ in both, and no such range is 0.05 eV wide. Within that stretch it comes nearest at 4.00 eV, where ε is −4.9 + 9.1i across c and 5.7 + 10i along c.", "The remaining notes are on the crystal's structure and ground state.", "DFT often gives a metal weak moments that the real one lacks, so this one's may not be real."]}, "run_times": {"this_property": ["r²SCAN single point with independent-particle optics (10 atoms, 384 k-points, 96-point k-mesh for the optics, 126 bands, k·p interpolation between the k-points, spin-polarised): 41 s on 16 vCPUs (Intel Xeon)."]}}